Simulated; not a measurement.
{"formula": "Pt2Sn", "space_group": "I4/mmm", "property": "plasma frequency and Fermi velocity", "method": {"name": "r²SCAN", "program": "The DFT code and BoltzTraP2 26.3.1", "known_error": "In our tests on 28 metals, its plasma frequencies missed the measured ones by 13% in the median and were mostly too high, most of all in the magnets Fe and FeSn, at 1.7 and 2.6 times the measured."}, "notes": ["BoltzTraP2 interpolated the bands from 301 irreducible k-points. The sums over the Fermi surface are at 300 K, without spin–orbit coupling. The plasma frequency is Drude's, unscreened. All electrons are taken to have one mean free path λ, which isn't calculated. Correlations that make electrons heavier are left out."], "values": {"plasma_frequency_eV": 7.56, "rms_fermi_velocity_1e5_m_per_s": 11.3, "resistivity_times_mean_free_path_1e-16_ohm_m2": 9.9, "lowest_plasma_frequency_eV": 6.95, "highest_plasma_frequency_eV": 8.64, "resistivity_times_mean_free_path_along_best_axis_1e-16_ohm_m2": 7.86, "resistivity_times_mean_free_path_along_worst_axis_1e-16_ohm_m2": 11.4}, "structure": {"cell": {"a": 3.961, "c": 7.372}, "sites": [["Pt", "4d", 0, 0.5, 0.25], ["Sn", "2a", 0, 0, 0]], "relaxed_in": "r²SCAN", "starting_structure": "a calculated one from the Alexandria database"}, "ground_state": {"method": "r²SCAN", "program": "dft", "energy_above_hull_meV_per_atom": 58, "magnetic_order": "none"}, "notes_on_the_results": {"notes": ["The plasma frequency is 6.95 eV in the ab plane and 8.64 along c, with a root mean square of 7.56. On their own k-mesh, these sums have 0.33 states per eV and atom at the Fermi level.", "The resistivity times λ is 11.4 × 10⁻¹⁶ Ω m² in the ab plane and 7.86 along c, with a harmonic mean of 9.90."]}, "run_times": {"this_property": ["r²SCAN single point with band energies, 3 runs (3 atoms, 800 k-points): from 12 s (bands at 163 k-points) to 23 s (bands at 320 k-points) on 4 vCPUs (Intel Xeon), summing to 50 s.", "BoltzTraP2, band interpolation and Boltzmann transport, 2 runs (3 atoms, 3 bands): 8 s (163 irreducible k-points) and 9 s (301 irreducible k-points) on 4 vCPUs (Intel Xeon).", "Together these used 4.5 vCPU-minutes."]}}